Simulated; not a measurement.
{"formula": "MgAg4Al2", "space_group": "R-3m", "property": "Bader charges", "method": {"name": "r²SCAN, with Bader's analysis of the density", "program": "our DFT code", "known_error": "In our tests on over 100 crystals, our DFT code's and VASP's mean charges of an element differed by 0.01 e in the median, and by about 0.3 e at most, in perchlorates, where our DFT code's match a calculation with all the electrons."}, "notes": ["Sites are numbered by element in the order of the structure's list, and are given only where an element's atoms differ by 0.05 e or more.", "A Bader charge is not an oxidation state: in a salt it's usually smaller, and in an alloy it also counts how the atoms share the space.", "Our own script averages the atoms' charges, and gives any maximum of the density on a bond between two like atoms of a non-metal or metalloid to those atoms.", "Electrons between the atoms, as in an electride, count as an atom's unless the density has a maximum there."], "structure": {"cell": {"a": 4.514, "c": 21.009}, "sites": [["Mg", "3a", 0, 0, 0], ["Ag", "6c", 0, 0, 0.1314], ["Ag", "6c", 0, 0, 0.3958], ["Al", "6c", 0, 0, 0.2573]], "relaxed_in": "r²SCAN", "starting_structure": "a calculated one from the Alexandria database"}, "values": {"mean_charges_e": {"Mg": 1.6, "Ag": -0.92, "Al": 1.03}, "charges_of_unlike_sites_e": {"Ag1": -0.55, "Ag2": -1.28}, "mean_basin_volumes_Å3": {"Mg": 5.8, "Ag": 23.5, "Al": 11.9}}, "ground_state": {"method": "r²SCAN", "program": "our DFT code", "energy_above_hull_meV_per_atom": 73, "magnetic_order": "none"}, "run_times": {"this_property": ["Our DFT code, r²SCAN single point with Bader charges (7 atoms, 864 k-points): 22 s on 4 vCPUs (AMD EPYC)."]}}